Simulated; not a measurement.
{"formula": "CeIrAl4Si2", "space_group": "P4/mmm", "property": "electric field gradients and quadrupole couplings", "method": {"name": "r²SCAN", "program": "dft", "known_error": "These runs use the DFT code's usual PAW data, as the ground state did."}, "notes": ["The gradients are for atoms at rest. Vzz is the tensor's principal value of largest size. A coupling is the size of eQVzz/h, for the isotope's tabulated quadrupole moment Q (Stone, IAEA, INDC(NDS)-0833, 2021).", "Spin–orbit coupling is left out, which can move the gradients at and beside Ce and Ir. In our tests it moved some heavy elements' by next to nothing, and Bi's in Bi₂Se₃ by over half.", "The gradients are those of the magnetic state, whose order, uneven filling of the orbitals or slight distortion can give a site a gradient or an asymmetry that the structure's symmetry forbids. Where it makes a site's atoms differ, the largest is given. An NQR line leaves out the hyperfine field of that order, which would split it.", "The remaining notes are on the crystal's structure and ground state.", "r²SCAN leaves the 4f electron of trivalent Ce at the Fermi level, which can make an insulator a metal. A partly filled 4f shell has several states in r²SCAN, and a calculation can end in one that is up to 0.1 eV per atom above the lowest.", "r²SCAN can give a metal moments that are too large, or that the real one lacks, and can choose the wrong order."], "caution": "Some of these results are doubtful; see the notes after them.", "structure": {"cell": {"a": 4.238, "c": 8.006}, "sites": [["Ce", "1a", 0, 0, 0], ["Ir", "1b", 0, 0, 0.5], ["Al", "4i", 0, 0.5, 0.3326], ["Si", "2h", 0.5, 0.5, 0.1428]], "relaxed_in": "r²SCAN", "starting_structure": "a calculated one from the Materials Project"}, "values": {"sites": {"Ce": {"Vzz_1e21_V_per_m2": null}, "Ir": {"Vzz_1e21_V_per_m2": 10.2, "asymmetry": 0.26, "Vzz_axis": "along c", "isotope": "191Ir", "quadrupole_coupling_size_MHz": 202, "highest_NQR_line_MHz": 102}, "Al": {"Vzz_1e21_V_per_m2": 3.57, "asymmetry": 0.85, "isotope": "27Al", "quadrupole_coupling_size_MHz": 12.7, "highest_NQR_line_MHz": 3.44}, "Si": {"Vzz_1e21_V_per_m2": -0.2, "asymmetry": 0.66}}}, "ground_state": {"method": "r²SCAN", "program": "dft", "energy_above_hull_meV_per_atom": 0, "magnetic_order": "antiferromagnetic", "kind_of_order_is_decided_in_this_method": false}, "notes_on_the_results": {"notes": ["In 10²¹ V/m², Vzz comes out as +7.8 (asymmetry 0.09) at Ce. That isn't given as a value, since the f shell may be partly filled, and this calculation can't be relied on for which of its orbitals are filled.", "By Löwdin's projections in the DFT code, Ir's d orbitals hold 8.26 electrons, and dxy + dx²−y² − (dxz + dyz)/2 − dz² is −0.01, with z along the axis of Vzz. These counts move charge from anions to cations, so they compare only between sites with like neighbours, and to about 0.03 electron. A positive imbalance makes Vzz more positive, but uneven p orbitals, which aren't counted, often outweigh it.", "The gradient at Ir is less sure than the known error says.", "At Al and Si, a coarser mesh of k-points may change the gradient by up to a quarter, or by 0.04 × 10²¹ V/m² where it is small.", "Where the asymmetry is near 1, Vzz's sign and axis say little.", "The remaining notes are on the crystal's structure and ground state.", "The magnetic order is undecided, since the lowest states are too close to rank with confidence.", "In its magnetic order, a distortion strains the crystal by up to 0.4%, which is averaged out in the structure that is given."]}, "run_times": {"this_property": ["r²SCAN single point with electric field gradients (16 atoms, 660 k-points, spin-polarised): 2.7 min on 4 vCPUs (Intel Xeon).", "r²SCAN single point with electric field gradients on a coarser k-mesh as a check (16 atoms, 300 k-points, spin-polarised): 2.9 min on 4 vCPUs (Intel Xeon).", "r²SCAN single point (16 atoms, 288 k-points, spin-polarised): 35 s on 16 vCPUs (AMD EPYC).", "Together these used 32 vCPU-minutes."]}}